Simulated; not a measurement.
{"formula": "Y4Sc3", "space_group": "R-3", "property": "electric field gradients and quadrupole couplings", "method": {"name": "r²SCAN", "program": "dft", "known_error": "In our tests on 74 crystals, none a known magnet or with a U, 83 quadrupole couplings lay typically 10% from the measured ones, but small ones can be far off, and in four salts with nearly degenerate d orbitals Fe's Mössbauer splittings were mostly 1.6 to 3 times too large."}, "notes": ["The gradients are for atoms at rest. Vzz is the tensor's principal value of largest size. A coupling is the size of eQVzz/h, for the isotope's tabulated quadrupole moment Q (Stone, IAEA, INDC(NDS)-0833, 2021). A site's number counts its element's sites in the structure's order.", "The gradients are those of the magnetic state, whose order, uneven filling of the orbitals or slight distortion can give a site a gradient or an asymmetry that the structure's symmetry forbids. Where it makes a site's atoms differ, the largest is given. An NQR line leaves out the hyperfine field of that order, which would split it."], "caution": "Some of these results are doubtful; see the notes after them.", "structure": {"cell": {"a": 14.551, "c": 6.776}, "sites": [["Y", "3a", 0, 0, 0], ["Y", "3b", 0, 0, 0.5], ["Y", "18f", 0.0537, 0.2485, 0.2045], ["Sc", "18f", 0.056, 0.2439, 0.7046]], "relaxed_in": "r²SCAN", "starting_structure": "a calculated one from the Alexandria database"}, "values": {"sites": {"Y1": {"Vzz_1e21_V_per_m2": 1.97, "asymmetry": 0.0}, "Y2": {"Vzz_1e21_V_per_m2": 3.6, "asymmetry": 0.0}, "Y3": {"Vzz_1e21_V_per_m2": 2.88, "asymmetry": 0.62}, "Sc": {"Vzz_1e21_V_per_m2": 0.6, "asymmetry": 0.21, "Vzz_axis": "at 27° to its shortest bond (to Y)", "isotope": "45Sc", "quadrupole_coupling_size_MHz": 3.19, "highest_NQR_line_MHz": 0.681}}}, "ground_state": {"method": "r²SCAN", "program": "dft", "energy_above_hull_meV_per_atom": 111, "magnetic_order": "ferromagnetic", "kind_of_order_is_decided_in_this_method": false}, "notes_on_the_results": {"notes": ["At Y1, Y2 and Y3, a coarser mesh of k-points may change the gradient by up to a quarter, or by 0.04 × 10²¹ V/m² where it is small.", "The remaining notes are on the crystal's structure and ground state.", "The magnetic order is undecided, since the lowest states are too close to rank with confidence. DFT often gives a metal weak moments that the real one lacks, so this one's may not be real."]}, "run_times": {"this_property": ["r²SCAN single point with electric field gradients, 2 runs (14 atoms, spin-polarised): 72 s (490 k-points) and 72 s (256 k-points) on 16 vCPUs (Intel Xeon)."]}}